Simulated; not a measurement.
{"formula": "MnCoGe", "space_group": "Pnma", "property": "core-level shift in X-ray photoemission", "of": {"line": "Co 2p", "reference": "CoTe₂, in space group 164"}, "method": {"name": "r²SCAN without spin–orbit coupling, with a core electron lifted to the Fermi level on one atom in a supercell of 48 atoms, and the valence electrons relaxed (ΔSCF). Our own script subtracts the reference crystal's result", "program": "VASP 6.6.1", "known_error": "Our only tests on magnets were ten lines of Fe, Co, Ni, NiO, Co₃Sn₂S₂, CuBi₂O₄ and VN (to which r²SCAN gives moments), of which divalent Cu's lay 1.5 eV below the measured one, and the others from 0.7 below to 0.4 above, while in ionic oxides without moments most lines were about 1 eV too high."}, "notes": ["A positive shift is a higher binding energy than the reference's. The initial-state part is from the level's depth in the ground state, and the screening part is positive where the hole is screened less well than in the reference. Satellites, vibrations and surfaces are left out.", "The level's depth is from the crystal's own cell, and the screening part from two runs of the supercell with the same settings, with the hole and without. There the hole's atom is a species of its own, and the others may have softer PAW files.", "The reference was calculated at its structure as relaxed in r²SCAN+rVV10.", "The remaining notes are on the crystal's structure and ground state.", "A real form can lie above another if it is made at high pressure or temperature. DFT can also misrank two forms, as r²SCAN puts rutile above anatase, and hcp Co above bcc.", "r²SCAN puts the magnetic metals Cr, Fe and Co too low in energy beside many of their compounds, so one that has been made can seem unstable, most of all where that element is among its competing phases.", "r²SCAN can give a metal moments that are too large, or that the real one lacks, and can choose the wrong order.", "r²SCAN's large moments on Mn made several metals' volumes over 5% too large in our tests."], "caution": "Some of these results are doubtful; see the notes after them.", "values": {"binding_energy_from_the_fermi_level_eV": 778.14, "binding_energy_shift_eV": 0.08, "initial_state_part_eV": 0.2, "screening_part_eV": -0.12, "counted_from": "the Fermi level", "reference_counted_from": "the Fermi level"}, "structure": {"cell": {"a": 5.903, "b": 3.827, "c": 6.891}, "sites": [["Mn", "4c", 0.0148, 0.25, 0.194], ["Co", "4c", 0.161, 0.25, 0.558], ["Ge", "4c", 0.2707, 0.25, 0.882]], "relaxed_in": "r²SCAN", "starting_structure": "a calculated one from the Materials Project"}, "ground_state": {"method": "r²SCAN", "program": "our DFT code", "energy_above_hull_meV_per_atom": 21, "magnetic_order": "ferromagnetic"}, "notes_on_the_results": {"notes": ["The spins were started in the crystal's ferromagnetic order. The reference, CoTe₂, is calculated with no moments allowed, so any shift includes what the moments themselves do. The calculated moment on Co, if it is real, would split the line into a multiplet. That is left out, since the level is averaged over both spins, so a spectrum's tallest peak may lie elsewhere. The hole changes its atom's valence moment from 0.7 to 0.2 μB. A real line then has satellites, and this is the energy of its best screened part.", "The remaining notes are on the crystal's structure and ground state.", "The crystal lies 21 meV per atom above another structure of this formula, one built by analogy with a form of MnRhGe, in space group Ima2."]}, "run_times": {"this_property": ["VASP, r²SCAN ground state with its core levels, 2 runs: 1.9 min (3 atoms, 3,600 k-points) and 16 min (12 atoms, 540 k-points, spin-polarised) on 16 vCPUs.", "VASP, r²SCAN ΔSCF core-level binding energy from a ground state and a core-hole run, 2 runs: 18 min (54 atoms, 25 k-points) and 42 min (48 atoms, 45 k-points, spin-polarised) on 16 vCPUs.", "Together these used 21 vCPU-hours.", "Its runs, timed or not, include those on its reference."]}}